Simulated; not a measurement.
{"formula": "LiBr7", "space_group": "P-1", "property": "band gap", "method": {"name": "HSE06, without phonons or spin–orbit coupling, but for the values that name the coupling", "program": "dft", "known_error": "In our tests on 150 semiconductors to which it gave 1 to 4 eV, HSE06 missed the measured gap by 0.3 eV on average, and was up to about 1 eV too narrow in ionic ones."}, "notes": ["Coordinates of k are in the reciprocal axes of the conventional cell."], "caution": "The crystal's structure or ground state is in some doubt; see the notes after the results.", "values": {"band_gap_eV": 2.37, "gap_type": "direct", "valence_top_at": "zone-boundary point k = (0.5, 0, −0.5)", "conduction_bottom_at": "zone-boundary point k = (0.5, 0, −0.5)", "least_direct_gap_eV": 2.37, "band_gap_with_spin_orbit_eV": 2.34}, "structure": {"cell": {"a": 8.337, "b": 7.559, "c": 8.612, "alpha": 96.98, "beta": 101.01, "gamma": 66.23}, "sites": [["Li", "2i", 0.2066, 0.4757, 0.1486], ["Br", "2i", 0.0648, 0.2256, 0.9684], ["Br", "2i", 0.0973, 0.2384, 0.2659], ["Br", "2i", 0.1454, 0.2483, 0.573], ["Br", "2i", 0.1739, 0.7377, 0.4177], ["Br", "2i", 0.464, 0.7588, 0.8181], ["Br", "2i", 0.4638, 0.7526, 1.0969], ["Br", "2i", 0.5304, 0.2552, 0.5796]], "relaxed_in": "r²SCAN+rVV10", "starting_structure": "a calculated one from the Open Quantum Materials Database"}, "ground_state": {"method": "r²SCAN+rVV10", "program": "dft", "energy_above_hull_meV_per_atom": 38, "band_gap_eV": 1.48, "magnetic_order": "none"}, "notes_on_the_results": {"notes": ["The conduction bands are as low at a point near k = (−0.5, 0.11, 0.42), to within 0.01 eV.", "The gap with spin–orbit coupling is HSE06's, less the 0.03 eV that the coupling takes from the gap in r²SCAN on this structure.", "The remaining notes are on the crystal's structure and ground state.", "The crystal's relaxation moved far from the starting structure."]}, "run_times": {"this_property": ["HSE06 single point with band energies, 2 runs (16 atoms, 36 k-points): 27 s (bands at 1 k-point) and 37 s (bands at 9 k-points) on 32 vCPUs (Intel Xeon).", "r²SCAN single point (16 atoms, 3×3×3 k-mesh): 16 s on 4 vCPUs (Intel Xeon).", "r²SCAN single point (16 atoms, 100 k-points): 6 s on 16 vCPUs (AMD EPYC).", "r²SCAN single point with band energies, 4 runs (16 atoms, 3×3×3 k-mesh): from 7 s (bands at 15 k-points) to 29 s (bands at 108 k-points) on 16 vCPUs, summing to 61 s.", "r²SCAN+SOC single point with band energies (16 atoms, 3×3×3 k-mesh, with a search for the band edges over many further k-points): 21 s on 16 vCPUs (Intel Xeon).", "Together these used 59 vCPU-minutes.", "Of these, the runs added for a study of the band edges with spin–orbit coupling (methods run: r²SCAN, r²SCAN+SOC) used 25 vCPU-minutes.", "A calculation may also rest on runs that weren't added for it."]}}